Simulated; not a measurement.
{"formula": "K4BeAs2", "space_group": "R-3m", "property": "lattice thermal conductivity", "of": {"temperature_K": 600}, "method": {"name": "the phonons' Boltzmann equation with three-phonon, four-phonon and isotope scattering, and wave-like tunnelling between branches, on forces from r²SCAN+rVV10", "program": "The DFT code, phono3py 4.13 and FourPhonon 1.3, with our own scripts for the force constants", "known_error": "In our tests near 300 K, some in PBEsol, crystals that were too anharmonic for this method or had imaginary modes came out at 0.3 to 4 times the measured value."}, "notes": ["An element's sites are numbered in the order in which the structure lists them.", "Wavevectors q are in the reciprocal axes of the conventional cell.", "The remaining notes are on the crystal's structure and ground state.", "The gap in r²SCAN+rVV10 is typically 20 to 30% too narrow, by our tests."], "caution": "Some of these results are doubtful; see the notes after them.", "structure": {"cell": {"a": 5.631, "c": 25.733}, "sites": [["K", "6c", 0, 0, 0.2085], ["K", "6c", 0, 0, 0.3756], ["Be", "3a", 0, 0, 0], ["As", "6c", 0, 0, 0.0803]], "relaxed_in": "r²SCAN+rVV10", "starting_structure": "a measured one from the Crystallography Open Database"}, "values": {"conductivity_W_per_m_K": null}, "ground_state": {"method": "r²SCAN+rVV10", "program": "dft", "energy_above_hull_meV_per_atom": 0, "magnetic_order": "none"}, "notes_on_the_results": {"notes": ["The conductivity isn't settled, since in displacements as large as thermal motion's at 600 K the cubic forces are 34.5% of the harmonic ones, and we trust force constants of the lattice at rest only up to 30%. The fitted force constants give no imaginary phonon.", "Its phonons' widths are on average 8.2% of their frequencies, where we trust this perturbation theory only up to 8%. Without four-phonon scattering, whose calculated rates are unsure once they are so high, the mean width would be 4.7%. The solution itself came to 0.72 W/(m K), as a mean over directions. That and the figures below may be far off, and count as no values. In our tests, crystals that were too anharmonic mostly came out at 0.4 to 0.9 times their measured conductivities, but CuI at 4 times. The force constants were fitted to the forces in 114 randomly displaced supercells, with Born charges found by perturbation theory with r²SCAN.", "By direction, the solution came to 0.75 W/(m K) in the plane of a and b, and 0.68 along c.", "The heat capacity is 1.20 MJ/(m³ K). In displacements as large as classical thermal motion's, the cubic forces are 34% of the harmonic ones. The strongest bonds set that figure, which says little of a loosely held atom. Over all the modes, most of which carry little heat, the phonons' widths are on average 8.2% of their frequencies, and would be 4.7% without four-phonon scattering. Four-phonon collisions make 22% of the scattering of those that carry the heat.", "Half of the heat is carried by phonons below 35 cm⁻¹, and nine tenths below 81, in a spectrum that reaches 809 and whose widest gap runs from 322 to 782. Half is carried by free paths of over 6.7 nm, in modes that hold 1.5% of the heat capacity. Half is carried by phonons that are faster than 1.9 km/s, and half by those that live longer than 3.1 ps. These medians follow whichever modes still carry the heat, so more scattering can raise them.", "By frequency, in steps of 20 cm⁻¹ from zero, the shares of the heat are 17, 41, 20, 12, 5 and 3%, with 2% above 120. By branch, counted from the lowest at each wavevector, the first 6 carry 28, 22, 19, 10, 9 and 3%, and the other 15 together 11%.", "These are the 8 modes with the largest shares of the heat on this mesh of 1,521 wavevectors, each with its number of equivalent wavevectors, its frequency, speed and lifetime, and their joint share: branch 3 at q = (1/13, 0, 0), ×6, 20 cm⁻¹, 3.8 km/s, 13 ps, 4.2%; branch 2 at q = (1/13, 0, 0), ×6, 12 cm⁻¹, 2.2 km/s, 26 ps, 3.0%; branch 3 at q = (0, 1/13, 1/3), ×6, 23 cm⁻¹, 3.5 km/s, 11 ps, 2.6%; branch 3 at q = (0, 0, 1/3), ×2, 20 cm⁻¹, 4.5 km/s, 15 ps, 2.0%; branch 1 at q = (1/13, 0, 0), ×6, 7 cm⁻¹, 1.4 km/s, 41 ps, 1.9%; branch 1 at q = (1/13, 0, 1/3), ×6, 12 cm⁻¹, 1.9 km/s, 25 ps, 1.7%; branch 3 at q = (1/13, 0, 1/3), ×6, 24 cm⁻¹, 3.5 km/s, 7.1 ps, 1.6%; branch 2 at q = (1/13, 0, 1/3), ×6, 18 cm⁻¹, 2.6 km/s, 11 ps, 1.5%. The modes nearest Γ also stand for the longer waves that the mesh misses, so their shares, and those of the lowest frequencies, depend on the mesh. The four-phonon rates are sampled at random, so the lifetime and share of a mode that is scattered mostly that way can be far off.", "It would be the same with one isotope of each element, and 2% lower by relaxation times, which treat every collision as resisting the flow. Tunnelling between modes gives 22% of it, or 0.16 W/(m K), which is left out of the shares of the heat above. Our own correction for the longest sound waves, which phono3py's mesh samples poorly, gives 8% of the conductivity. In grains of 100 nm, whose walls scatter every phonon, it is 0.65 W/(m K), or 90% as much. That includes 0.16 W/(m K) of tunnelling, which was calculated again with the walls' scattering added to the modes' widths. Of the heat in those grains, tunnelling aside, half is carried below 39 cm⁻¹ and nine tenths below 85, and the lowest three branches carry 64%. With tunnelling, the conductivity within such a grain is 0.67 W/(m K) along a, 0.67 along b and 0.60 along c. Tunnelling isn't calculated again for the mean value with one isotope of each element, but is held at 0.16 W/(m K). No value is given without four-phonon scattering, since it came out over three times as high or unphysical, as can happen where a mode has almost no three-phonon decay on the mesh.", "By the fitted force constants, the lowest optical mode at Γ is 41 cm⁻¹, moving the atoms mostly perpendicular to c, with 69% of its kinetic energy on As and 31% on K (16% on K1 and 15% on K2); and the lowest mode of the waves that double the cell, at q = (0, 0, 3/2), is 21 cm⁻¹, moving the atoms mostly perpendicular to c, with 58% of its kinetic energy on As and 42% on K (29% on K1 and 13% on K2). Under 40 cm⁻¹ the fit can be off by tens of cm⁻¹, and can hide a weak instability. A mode can be low because its atoms are heavy, so these shares needn't show which atom is held most loosely.", "At 600 K its phonons are strongly damped. Heat then also shifts their frequencies, which is left out, and can change the value by a third or more.", "A separate calculation of its harmonic spectrum, by frozen waves, found no imaginary mode at its own wavevectors."]}, "run_times": {"this_property": ["Drawing of randomly displaced supercells: 1 s on 4 vCPUs (Intel Xeon).", "r²SCAN+rVV10 single point, 74 runs: from 7 s (28 atoms, 2×2×2 k-mesh) to 20 s (35 atoms, 12 k-points) on 16 vCPUs, summing to 15 min.", "r²SCAN+rVV10 single point, 44 runs: from 14 s (21 atoms, 2×2×2 k-mesh) to 23 s (21 atoms, 12 k-points) on 4 vCPUs (AMD EPYC), summing to 14 min.", "r²SCAN DFPT permittivity and Born charges with their ground state (7 atoms, 108 k-points, further k-points of its own for the field's response): 14 s on 16 vCPUs (AMD EPYC).", "phono3py and FourPhonon, phonon Boltzmann transport with three-phonon scattering and randomly sampled four-phonon processes, after a fit of force constants to given forces (7 atoms, 1,521 three-phonon q-points): 4.0 min on 16 vCPUs (AMD EPYC).", "Together these used 6.0 vCPU-hours."]}}